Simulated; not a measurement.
{"formula": "Sr3Ca2Ag", "space_group": "P-1", "property": "electric field gradients and quadrupole couplings", "method": {"name": "r²SCAN", "program": "dft", "known_error": "In our tests on 74 crystals, none a known magnet or with a U, 83 quadrupole couplings lay typically 10% from the measured ones, but small ones can be far off, and in four salts with nearly degenerate d orbitals Fe's Mössbauer splittings were mostly 1.6 to 3 times too large."}, "notes": ["The gradients are for atoms at rest. Vzz is the tensor's principal value of largest size. A coupling is the size of eQVzz/h, for the isotope's tabulated quadrupole moment Q (Stone, IAEA, INDC(NDS)-0833, 2021). A site's number counts its element's sites in the structure's order.", "The gradients are those of the magnetic state, whose order, uneven filling of the orbitals or slight distortion can give a site a gradient or an asymmetry that the structure's symmetry forbids. Where it makes a site's atoms differ, the largest is given. An NQR line leaves out the hyperfine field of that order, which would split it."], "caution": "Some of these results are doubtful; see the notes after them.", "values": {"sites": {"Sr1": {"Vzz_1e21_V_per_m2": -2.55, "asymmetry": 0.12, "isotope": "87Sr", "quadrupole_coupling_size_MHz": 18.8, "highest_NQR_line_MHz": 3.14}, "Sr2": {"Vzz_1e21_V_per_m2": -2.0, "asymmetry": 0.74, "isotope": "87Sr", "quadrupole_coupling_size_MHz": 14.8, "highest_NQR_line_MHz": 2.35}, "Sr3": {"Vzz_1e21_V_per_m2": -2.65, "asymmetry": 0.79, "isotope": "87Sr", "quadrupole_coupling_size_MHz": 19.6, "highest_NQR_line_MHz": 3.09}, "Ca1": {"Vzz_1e21_V_per_m2": -1.07, "asymmetry": 0.36, "Vzz_axis": "at 22° to its shortest bond (to Ag)", "isotope": "43Ca", "quadrupole_coupling_size_MHz": 1.06, "highest_NQR_line_MHz": 0.224}, "Ca2": {"Vzz_1e21_V_per_m2": 0.63, "asymmetry": 0.86, "Vzz_axis": "at 19° to its shortest bond (to Sr)", "isotope": "43Ca", "quadrupole_coupling_size_MHz": 0.625, "highest_NQR_line_MHz": 0.123}, "Ag": {"Vzz_1e21_V_per_m2": -4.13, "asymmetry": 0.19}}}, "structure": {"cell": {"a": 6.548, "b": 7.894, "c": 10.279, "alpha": 84.33, "beta": 80.38, "gamma": 87.67}, "sites": [["Sr", "2i", 0.1302, 0.2144, 0.4336], ["Sr", "2i", 0.3129, 0.9565, 0.7983], ["Sr", "2i", 0.3445, 0.4913, 0.6831], ["Ca", "2i", 0.2021, 0.772, 0.2007], ["Ca", "2i", 0.2287, 0.3353, 0.0498], ["Ag", "2i", 0.3978, 0.8449, 0.4704]], "relaxed_in": "r²SCAN", "starting_structure": "a calculated one from the Alexandria database"}, "ground_state": {"method": "r²SCAN", "program": "dft", "energy_above_hull_meV_per_atom": 51, "magnetic_order": "ferromagnetic", "kind_of_order_is_decided_in_this_method": false}, "notes_on_the_results": {"notes": ["At Ca2, a coarser mesh of k-points changes the gradient by 6%.", "At Sr1, Sr2, Sr3 and Ag, a coarser mesh of k-points may change the gradient by up to a quarter, or by 0.04 × 10²¹ V/m² where it is small.", "Where the asymmetry is near 1, Vzz's sign and axis say little.", "The remaining notes are on the crystal's structure and ground state.", "The magnetic order is undecided, since a rougher run with opposed spins, which are slight within the atomic spheres, ended near or below parallel spins and wasn't followed up. DFT often gives a metal weak moments that the real one lacks, so this one's may not be real."]}, "run_times": {"this_property": ["r²SCAN single point with electric field gradients, 2 runs (12 atoms, spin-polarised): 5.8 min (192 k-points) and 9.3 min (400 k-points) on 16 vCPUs (AMD EPYC)."]}}